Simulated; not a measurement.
{"formula": "UZr3N4", "space_group": "P2/c", "property": "plasma frequency and Fermi velocity", "method": {"name": "r²SCAN", "program": "The DFT code and BoltzTraP2 26.3.1", "known_error": "In our tests on 28 metals, its plasma frequencies missed the measured ones by 13% in the median and were mostly too high, most of all in the magnets Fe and FeSn, at 1.7 and 2.6 times the measured."}, "notes": ["BoltzTraP2 interpolated the bands from 2948 irreducible k-points. The sums over the Fermi surface are at 300 K, without spin–orbit coupling. The plasma frequency is Drude's, unscreened. All electrons are taken to have one mean free path λ, which isn't calculated. Correlations that make electrons heavier are left out.", "In reality an actinide's 5f bands are much changed by spin–orbit coupling and by correlation, which are left out, so these figures are only a rough guide wherever those bands reach the Fermi level.", "These are the figures of the magnetic order that is given, and can change much with that order.", "The remaining notes are on the crystal's structure and ground state.", "A partly filled 5f shell has several states in r²SCAN, and a calculation can end in one that is up to 0.1 eV per atom above the lowest, with another gap and another ranking of the magnetic orders. In our tests, r²SCAN's volumes for metals with moments on uranium ran from 4% too small to 7% too large. In our tests against measurement, r²SCAN bound U₂N₃ too strongly, by 0.12 to 0.15 eV per atom, though it had UN's formation energy right.", "DFT can miss strong correlation in the 5f bands of uranium, so the real states at the Fermi level may be quite different.", "r²SCAN can give a metal moments that are too large, or that the real one lacks, and can choose the wrong order."], "caution": "The crystal's structure or ground state is in some doubt; see the notes after the results.", "values": {"plasma_frequency_eV": 2.7, "rms_fermi_velocity_1e5_m_per_s": 2.62, "resistivity_times_mean_free_path_1e-16_ohm_m2": 19.2, "lowest_plasma_frequency_eV": 2.5, "highest_plasma_frequency_eV": 2.94, "resistivity_times_mean_free_path_along_best_axis_1e-16_ohm_m2": 16.5, "resistivity_times_mean_free_path_along_worst_axis_1e-16_ohm_m2": 22.3}, "structure": {"cell": {"a": 5.747, "b": 6.571, "c": 5.687, "beta": 109.29}, "sites": [["U", "2e", 0, 0.1255, 0.25], ["Zr", "2e", 0, 0.6261, 0.25], ["Zr", "2f", 0.5, 0.3784, 0.25], ["Zr", "2f", 0.5, 0.8727, 0.25], ["N", "4g", 0.2534, 0.3765, 0.5009], ["N", "4g", 0.2613, 0.1298, 0.0027]], "relaxed_in": "r²SCAN", "starting_structure": "a calculated one from the Alexandria database"}, "ground_state": {"method": "r²SCAN", "program": "dft", "energy_above_hull_meV_per_atom": 38, "magnetic_order": "antiferromagnetic", "kind_of_order_is_decided_in_this_method": false}, "notes_on_the_results": {"notes": ["The plasma frequency is 2.94 eV at 12° from the normal to the bc plane, 2.64 at 12° from c and 2.50 along b, with a root mean square of 2.70. On their own k-mesh, these sums have 0.51 states per eV and atom at the Fermi level.", "The resistivity times λ is 16.5 × 10⁻¹⁶ Ω m² at 13° from the normal to the bc plane, 19.6 at 13° from c and 22.3 along b, with a harmonic mean of 19.2.", "The remaining notes are on the crystal's structure and ground state.", "The ground state's moments on uranium are the spins alone, without the orbital moments that spin–orbit coupling brings. The real moments on uranium, and their order, may be quite different, and in many such metals they vanish.", "The magnetic order is undecided, since the lowest states are too close to rank with confidence."]}, "run_times": {"this_property": ["r²SCAN single point with band energies, 19 runs (32 atoms, 240 k-points, spin-polarised): from 2.7 min (bands at 60 k-points) to 8.0 min (bands at 320 k-points) on 16 vCPUs, summing to 1.9 h.", "BoltzTraP2, band interpolation and Boltzmann transport, 5 runs (32 atoms): from 5 s (30 bands, 60 irreducible k-points) to 50 s (30 bands, 2,948 irreducible k-points) on 4 vCPUs (Intel Xeon), summing to 76 s.", "Together these used 31 vCPU-hours."]}}